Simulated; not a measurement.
{"formula": "Zn2Fe(PO4)2", "space_group": "P-1", "property": "Bader charges", "method": {"name": "r²SCAN+U (U = 2.5 eV on Fe), with Bader's analysis of the density", "program": "our DFT code", "known_error": "In our tests on over 100 crystals, our DFT code's and VASP's mean charges of an element differed by 0.01 e in the median, and by about 0.3 e at most, in perchlorates, where our DFT code's match a calculation with all the electrons."}, "notes": ["A Bader charge is not an oxidation state: in a salt it's usually smaller, and in an alloy it also counts how the atoms share the space.", "Our own script averages the atoms' charges, and gives any maximum of the density on a bond between two like atoms of a non-metal or metalloid to those atoms.", "The remaining notes are on the crystal's structure and ground state.", "The crystal's structure is within 0.1 Å of space group P-3.", "In our tests on oxides, the gap in r²SCAN with a U missed measured ones by 0.5 eV on average, and was about as often too wide as too narrow.", "r²SCAN+U can choose the wrong magnetic order, or give one to a crystal that really has none.", "With a U, an order of the d orbitals can distort a crystal far more than it really does."], "caution": "The crystal's structure or ground state is in some doubt; see the notes after the results.", "values": {"mean_charges_e": {"Zn": 1.41, "Fe": 1.58, "P": 3.88, "O": -1.52}, "mean_basin_volumes_Å3": {"Zn": 10.4, "Fe": 9.8, "P": 2.7, "O": 14.6}}, "structure": {"cell": {"a": 5.003, "b": 5.038, "c": 7.174, "alpha": 89.74, "beta": 89.59, "gamma": 60.46}, "sites": [["Zn", "2i", 0.3335, 0.3309, 0.7214], ["Fe", "1a", 0, 0, 0], ["P", "2i", 0.333, 0.3332, 0.2501], ["O", "2i", 0.0462, 0.3256, 0.1752], ["O", "2i", 0.327, 0.6257, 0.1753], ["O", "2i", 0.3335, 0.33, 0.459], ["O", "2i", 0.3732, 0.9501, 0.8259]], "relaxed_in": "r²SCAN+U (U = 2.5 eV on Fe)", "starting_structure": "a calculated one, made by putting other elements into a structure from the Materials Project or the Crystallography Open Database and relaxing it with the learned potential PET-OMat"}, "ground_state": {"method": "r²SCAN+U", "program": "our DFT code", "energy_above_hull_meV_per_atom": 5, "magnetic_order": "ferromagnetic", "kind_of_order_is_decided_in_this_method": false}, "notes_on_the_results": {"notes": ["The basins leave out 3% of the cell, where the density is under 0.001 electrons per bohr³.", "The remaining notes are on the crystal's structure and ground state.", "The crystal's relaxation began in space group P-3 with 13 atoms in the primitive cell, and didn't keep that symmetry.", "The magnetic order is undecided, since the lowest states are too close to rank with confidence.", "The gap depends on the order: in r²SCAN+U and on the same k-points, another state, with opposed spins and no net moment, has a gap that is 0.10 eV wider."]}, "run_times": {"this_property": ["Our DFT code, r²SCAN+U single point with Bader charges (13 atoms, 320 k-points, spin-polarised): 42 s on 16 vCPUs (AMD EPYC)."]}}